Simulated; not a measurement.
{"formula": "Na2Ga2GeS6", "space_group": "Fdd2", "property": "an insulator's quasiparticle gap, as photoemission measures it", "method": {"name": "G₀W₀, starting from the crystal as relaxed in r²SCAN", "program": "dft", "settings": {"start": "PBE"}, "as_run": ["G₀W₀ from PBE, by the DFT code, on the structure that r²SCAN relaxed in the DFT code, with the screening's full dependence on frequency and without spin–orbit coupling or phonons."], "by_quantity": ["band gap, least direct gap: G₀W₀ from PBE"], "in_general": "One step of many-body perturbation theory corrects a starting functional's band edges for screened exchange and correlation. Excitons, phonons and spin–orbit coupling, which usually lower absorption edges, are left out. Started from r²SCAN it averaged 0.1 eV above 24 simple solids' measured gaps, and started from HSE06 0.3, scattering by 0.2. From r²SCAN, shallow filled d levels left gaps too narrow, by 1.4 eV in CuCl and 0.5 in ZnO, probably partly because our basis is incomplete. The DFT code calculates the quasiparticle levels. Our own scripts extrapolate them in plane waves and k-points, interpolate the corrections onto the crystal's denser bands, and for heavy atoms may estimate spin–orbit coupling from its effect in r²SCAN.", "caveats": ["One step of GW depends on its start. From PBE it usually leaves gaps too narrow, most with shallow filled d levels, or where it more than doubles PBE's gap."]}, "notes": ["G₀W₀ from PBE, by the DFT code, on the structure that r²SCAN relaxed in the DFT code, with the screening's full dependence on frequency and without spin–orbit coupling or phonons."], "values": {"band_gap_by_G₀W₀_from_PBE_in_eV": 4.23, "least_direct_gap_by_G₀W₀_from_PBE_in_eV": 4.23, "excess_of_the_least_direct_gap_over_the_band_gap_by_G₀W₀_from_PBE_in_eV": 0}, "structure": {"cell": {"a": 12.588, "b": 22.667, "c": 7.322}, "sites": [["Na", "16b", 0.0834, 0.2049, 0], ["Ga", "16b", 0.1092, 0.1171, 0.538], ["Ge", "8a", 0, 0, 0.2536], ["S", "16b", 0.0502, 0.4251, 0.5806], ["S", "16b", 0.0643, 0.3612, 0.0689], ["S", "16b", 0.1109, 0.2735, 0.6763]], "relaxed_in": "r²SCAN", "starting_structure": "a measured one from the Crystallography Open Database"}, "notes_on_the_results": {"notes": ["Band gap by G₀W₀: 4.23 eV, direct, at Γ.", "In PBE, G₀W₀'s two edge states lie 2.73 eV apart. With bare exact exchange in place of PBE's exchange and correlation they would lie 10.0 eV apart, so screening takes back 5.7 eV. The quasiparticles' weights Z are 0.76 at the top and 0.80 at the bottom.", "Convergence: 15 k-points, with the screening and the empty bands cut off at 100 eV, give an unconverged 4.19 eV. Extrapolating the mesh, from 8 and 15 points, changes that by +0.01 eV. Extrapolating the basis, by runs with harder PAW files and cutoffs of up to 260 eV on a coarser mesh, and by a remainder that is fitted to higher cutoffs in small cells, changes it by +0.04 eV. The numerical error is about ±0.05 eV, mostly from the basis.", "Spin–orbit coupling changes r²SCAN's gap by under 0.02 eV."], "on_the_method": {"caveats": ["The numerical error is about ±0.05 eV, mostly from the basis."], "uncertainty_of_the_calculation": {"band gap": "0.05 eV"}}}, "run_times": {"this_calculation": ["G₀W₀@PBE quasiparticle energies with their ground state, 4 runs (22 atoms): from 4.6 min (2×2×2 k-mesh, 1,280 bands, 100 eV screening cutoff) to 15 min (15 k-points, 1,280 bands, 100 eV screening cutoff) on 16 vCPUs, summing to 43 min.", "G₀W₀@PBE quasiparticle energies with their ground state (22 atoms, 3 k-points, 1,280 bands, 100 eV screening cutoff): 5.9 min on 4 vCPUs (AMD EPYC).", "G₀W₀@PBE quasiparticle energies with their ground state (22 atoms, 3 k-points, 5,083 bands, 260 eV screening cutoff): 54 min on 60 vCPUs (AMD EPYC).", "r²SCAN single point with band energies (22 atoms, 21 k-points, bands at 6 k-points): 17 s on 4 vCPUs (AMD EPYC).", "r²SCAN+SOC single point with band energies (22 atoms, 21 k-points, with a search for the band edges over many further k-points): 29 s on 16 vCPUs (AMD EPYC).", "Together these used 66 vCPU-hours."]}}